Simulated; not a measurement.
{"formula": "Ba8V7O22", "space_group": "C2/m", "property": "phonon spectrum", "method": {"name": "harmonic phonons by finite displacements in r²SCAN+U", "program": "The DFT code for the forces and phonopy 4.13 for the interpolation, with our own scripts for the force constants and sums", "known_error": "In our tests of r²SCAN on magnetic insulators, mostly with a U, the highest optical frequency at Γ, without any longitudinal shift, was typically 1% from the measured one and at worst 35% (17 crystals), and the entropy, which lacks the spins' part, up to 22% too low (4)."}, "notes": ["The force constants are from frozen waves at 8 distinct wavevectors, on a superlattice that is at least 11 Å across.", "Its magnetic state has less symmetry than its space group, as has any distortion that comes with it, which can split modes, and where it makes two kinds of one named point, the softer is listed.", "The LO–TO splitting is from Born charges and ε∞ found by perturbation theory with PBEsol+U, on the crystal as relaxed in PBEsol+U, with a U of 2.4 eV on V, so the longitudinal modes and the highest frequency are less sure than the rest.", "The sums over the modes are given whether or not the crystal survives to each temperature, and leave out anharmonicity, thermal expansion and the spins' part.", "An instability between the calculated wavevectors could be missed, as could a weak one to a uniform strain.", "The Debye temperature is that of a Debye spectrum with the same mean frequency, and can lie far from the usual one, which rests on the sound waves.", "The dispersion's lines are in the reciprocal axes of the conventional cell, and run from Γ up to the wave that doubles the primitive cell. A point with * is interpolated, which is least sure for the lowest branches, and can make a real mode imaginary. At ζ = 0 the longitudinal modes have their shift for that direction. The moments make some equivalent directions unlike. Each line is only one of those, and its indices don't say which. Only the lowest and the highest modes are listed, and … stands for the rest.", "Wavevectors q are in the reciprocal axes of the conventional cell.", "The remaining notes are on the crystal's structure and ground state.", "In our tests on oxides, the gap in r²SCAN with a U missed measured ones by 0.5 eV on average, and was about as often too wide as too narrow.", "r²SCAN+U can choose the wrong magnetic order, or give one to a crystal that really has none.", "With a U, an order of the d orbitals can distort a crystal far more than it really does."], "caution": "Some of these results are doubtful; see the notes after them.", "structure": {"cell": {"a": 10.033, "b": 5.775, "c": 19.443, "beta": 100.34}, "sites": [["Ba", "4i", 0.1198, 0, 0.3157], ["Ba", "4i", 0.1808, 0, 0.5435], ["Ba", "4i", 0.3171, 0, 0.9526], ["Ba", "4i", 0.391, 0, 0.1674], ["V", "2a", 0, 0, 0], ["V", "4i", 0.046, 0, 0.1339], ["V", "4i", 0.2549, 0, 0.7679], ["V", "4i", 0.4626, 0, 0.3963], ["O", "4i", 0.0992, 0, 0.7998], ["O", "4i", 0.1713, 0, 0.0615], ["O", "4i", 0.2558, 0, 0.68], ["O", "4i", 0.3174, 0, 0.4317], ["O", "4i", 0.4113, 0, 0.3083], ["O", "8j", 0.0532, 0.2258, 0.934], ["O", "8j", 0.0545, 0.2561, 0.4241], ["O", "8j", 0.1495, 0.2509, 0.1921]], "relaxed_in": "r²SCAN+U (U = 1 eV on V)", "starting_structure": "a measured one from the Crystallography Open Database"}, "values": {"has_imaginary_modes": false, "highest_frequency_cm-1": 917, "optical_frequencies_at_gamma_cm-1": [32, 37, 44, 45, 45, 50, 70, 77, 82, 83, 85, 89, 92, 94, 96, 98, 105, 109, 109, 110, 110, 112, 113, 113, 118, 121, 121, 127, 136, 136, 137, 138, 142, 143, 151, 151, 154, 158, 162, 165, 166, 172, 172, 177, 178, 185, 191, 199, 202, 208, 225, 228, 245, 253, 267, 298, 301, 312, 312, 313, 325, 332, 335, 336, 337, 349, 350, 353, 355, 357, 361, 367, 368, 374, 375, 375, 378, 384, 386, 404, 407, 409, 418, 428, 458, 494, 497, 499, 517, 529, 595, 599, 614, 639, 667, 667, 696, 696, 786, 793, 795, 800, 810, 824, 848, 854, 864, 917], "frequencies_at_zone_boundary_cm-1": {"q = (0, 0, 1/2)": [22, 22, 23, 24, 33, 39, 45, 57, 61, 63, 66, 71, 80, 88, 90, 92, 93, 99, 99, 105, 107, 108, 110, 111, 111, 113, 113, 121, 121, 121, 133, 137, 137, 137, 138, 142, 147, 150, 153, 155, 155, 162, 165, 172, 174, 177, 182, 185, 187, 194, 199, 204, 215, 225, 236, 245, 253, 267, 300, 301, 312, 312, 313, 324, 332, 336, 338, 340, 343, 353, 353, 355, 357, 367, 368, 372, 372, 373, 376, 379, 386, 388, 407, 409, 411, 418, 428, 458, 496, 497, 499, 517, 550, 597, 599, 624, 639, 667, 667, 696, 696, 786, 793, 796, 800, 824, 827, 854, 857, 917, 917], "q = (1, 0, 1/2)": [45, 46, 64, 68, 71, 72, 72, 73, 75, 76, 85, 86, 88, 91, 94, 98, 99, 99, 102, 105, 108, 110, 114, 118, 120, 121, 131, 132, 133, 140, 141, 143, 143, 151, 157, 158, 159, 166, 166, 169, 176, 178, 182, 185, 191, 198, 201, 205, 212, 215, 215, 219, 230, 231, 233, 248, 253, 258, 272, 285, 287, 297, 318, 319, 327, 331, 332, 338, 342, 343, 349, 351, 361, 361, 368, 368, 370, 371, 380, 387, 394, 399, 405, 407, 409, 425, 443, 449, 456, 470, 497, 546, 557, 584, 597, 604, 612, 670, 670, 740, 750, 789, 793, 796, 800, 822, 824, 843, 856, 866, 885], "q = (1, 0, 0)": [46, 46, 64, 68, 70, 73, 74, 74, 75, 76, 85, 88, 89, 90, 95, 95, 98, 102, 102, 108, 109, 111, 112, 116, 118, 119, 132, 132, 133, 138, 143, 143, 146, 151, 154, 160, 163, 164, 167, 171, 175, 176, 181, 188, 189, 197, 203, 205, 206, 214, 219, 221, 228, 231, 234, 248, 253, 258, 272, 285, 287, 300, 318, 318, 327, 331, 335, 338, 341, 342, 345, 352, 360, 363, 368, 369, 371, 376, 378, 389, 390, 399, 406, 407, 409, 426, 443, 449, 456, 470, 497, 546, 557, 584, 596, 604, 612, 670, 670, 740, 752, 786, 793, 798, 800, 822, 824, 843, 857, 866, 885], "q = (1/2, 1/2, 0)": [53, 58, 60, 62, 67, 71, 74, 77, 77, 83, 85, 88, 90, 91, 93, 95, 98, 102, 102, 107, 111, 112, 115, 116, 121, 122, 125, 131, 132, 141, 142, 142, 143, 148, 154, 159, 161, 168, 170, 172, 182, 185, 187, 189, 192, 192, 193, 201, 209, 210, 220, 223, 232, 238, 240, 248, 261, 261, 272, 274, 280, 307, 313, 315, 318, 330, 336, 338, 346, 353, 354, 356, 361, 364, 364, 369, 369, 377, 378, 384, 388, 394, 400, 406, 414, 434, 441, 457, 476, 485, 498, 529, 544, 599, 600, 632, 632, 684, 684, 719, 722, 784, 785, 795, 796, 826, 828, 844, 855, 864, 885], "q = (1/2, 1/2, 1/2)": [53, 58, 59, 62, 67, 70, 74, 77, 78, 82, 85, 90, 90, 92, 93, 95, 98, 102, 105, 105, 108, 114, 114, 119, 119, 121, 126, 129, 134, 137, 140, 142, 147, 149, 154, 158, 164, 167, 171, 171, 182, 184, 187, 187, 190, 193, 193, 199, 209, 215, 217, 224, 233, 238, 239, 248, 261, 261, 272, 274, 280, 311, 313, 315, 319, 329, 334, 339, 341, 348, 355, 358, 362, 362, 367, 368, 368, 377, 378, 388, 392, 392, 395, 406, 415, 433, 441, 457, 476, 485, 498, 529, 544, 598, 600, 632, 632, 684, 684, 719, 722, 784, 785, 796, 796, 826, 828, 844, 855, 864, 885]}, "dispersion_cm-1": {"(ζ, 0, 0)": {"ζ = 0": [0, 0, 0, 32, 37, 44, 45, 45, 50, 70, 77, 82, 83, 85, 92, 93, 94, "…", 825, 854, 855, 869, 917], "ζ = 1/2*": [39, 42, 47, 47, 52, 56, 68, 69, 71, 77, 83, 87, 89, 89, 91, 98, "…", 831, 843, 859, 865, 893], "ζ = 1": [46, 46, 64, 68, 70, 73, 73, 74, 75, 76, 85, 88, 89, 90, 95, "…", 824, 843, 857, 866, 885]}, "(0, ζ, 0)": {"ζ = 0": [0, 0, 0, 32, 41, 44, 45, 50, 51, 70, 77, 82, 85, 88, 89, 92, 94, "…", 825, 848, 855, 864, 917], "ζ = 1/2*": [47, 55, 60, 62, 62, 69, 76, 77, 80, 80, 85, 88, 91, 91, 96, 98, "…", 827, 845, 860, 864, 876], "ζ = 1": [46, 46, 64, 68, 70, 73, 73, 74, 75, 76, 85, 88, 89, 90, 95, "…", 824, 843, 857, 866, 885]}, "(0, 0, ζ)": {"ζ = 0": [0, 0, 0, 32, 37, 44, 45, 45, 50, 70, 77, 82, 83, 85, 89, 92, 94, "…", 826, 855, 857, 910, 917], "ζ = 1/4*": [11, 12, 26, 31, 34, 34, 40, 54, 58, 67, 73, 77, 79, 88, 89, "…", 826, 855, 857, 913, 917], "ζ = 1/2": [22, 22, 23, 24, 33, 39, 45, 57, 61, 63, 66, 71, 80, 88, 90, "…", 824, 827, 855, 857, 917, 917]}}, "density_of_states": {"bin_width_cm-1": 50, "percent_of_modes": [2, 14, 15, 13, 7, 5, 8, 12, 4, 3, 1, 2, 2, 2, 2, 3, 4, 3, 0]}, "mean_frequency_cm-1": 315, "mean_frequency_by_element_cm-1": {"Ba": 98, "V": 350, "O": 382}, "debye_temperature_of_the_mean_frequency_K": 604, "widest_gap_cm-1": 28, "branch_groups": [{"branches": 97, "range_cm-1": [0, 639], "kinetic_energy_percent": {"O": 57, "Ba": 25, "V": 18}}, {"branches": 4, "range_cm-1": [667, 752], "kinetic_energy_percent": {"O": 78, "V": 22}}, {"branches": 10, "range_cm-1": [777, 917], "kinetic_energy_percent": {"O": 74, "V": 26}}], "zero_point_energy_meV_per_atom": 58.5, "vibrational_free_energy_meV_per_atom": {"50 K": 58, "100 K": 56, "200 K": 42, "298 K": 21, "600 K": -82, "1000 K": -274}, "vibrational_entropy_J_per_K_mol_atoms": {"50 K": 2.5, "100 K": 7.7, "200 K": 17.2, "298 K": 24.5, "600 K": 39.8, "1000 K": 52.0}, "isochoric_heat_capacity_J_per_K_mol_atoms": {"50 K": 4.9, "100 K": 10.5, "200 K": 16.8, "298 K": 20.0, "600 K": 23.3, "1000 K": 24.3}, "isochoric_specific_heat_at_298_K_J_per_g_K": 0.409, "mean_on_site_force_constant_N_per_m": {"Ba": 94, "V": 525, "O": 185}, "rms_displacement_along_one_axis_at_298_K_Å": {"Ba": 0.093, "V": 0.072, "O": 0.109}, "rms_displacement_along_one_axis_at_0_K_Å": {"Ba": 0.038, "V": 0.039, "O": 0.064}, "rms_displacement_by_axis_at_298_K_Å": {"Ba": {"a": 0.094, "b": 0.101, "c": 0.083}, "V": {"a": 0.072, "b": 0.073, "c": 0.069}, "O": {"a": 0.109, "b": 0.118, "c": 0.098}}}, "ground_state": {"method": "r²SCAN+U", "program": "dft", "energy_above_hull_meV_per_atom": 0, "magnetic_order": "ferromagnetic", "kind_of_order_is_decided_in_this_method": false}, "notes_on_the_results": {"notes": ["The optical frequencies at Γ are without the shift of the longitudinal modes, which takes none above the highest.", "The zone's boundary is listed only where a wave doubles the cell. The softest mode there has 60% of its kinetic energy on Ba, 21% on V and 19% on O, and moves the atoms mostly along b.", "The forces are those of its calculated ferromagnetic order at 0 K.", "Its d or f orbitals are ordered, and how its modes split depends on which of their states the search found.", "The remaining notes are on the crystal's structure and ground state.", "The crystal's relaxation began in space group R-3m with 37 atoms in the primitive cell, and didn't keep that symmetry.", "The lowest calculated mixture of competing phases rests on the fitted energy of V, with which that metal's compounds are usually off by 0.1 eV for each of its atoms, and seldom by over 0.3. Alloys and other metal-rich compounds of V are left out in r²SCAN+U, and one of them might lower the mixture.", "The magnetic order is undecided, since the lowest states are too close to rank with confidence.", "The gap depends on the order: in r²SCAN+U and on the same k-points, another state, with opposed spins and no net moment, has a gap that is 0.06 eV wider."]}, "run_times": {"this_property": ["r²SCAN+U single point, 172 runs (74 atoms, 64 k-points, spin-polarised): 5.0 to 15 min each on 16 vCPUs (AMD EPYC), summing to 26 h.", "r²SCAN+U single point, 342 runs (148 atoms, 32 k-points, spin-polarised): 9.1 to 41 min each on 32 vCPUs, summing to 78 h.", "PBEsol+U single point, 4 runs (spin-polarised): from 25 s (74 atoms, 8 k-points) to 1.9 min (74 atoms, 48 k-points) on 16 vCPUs (AMD EPYC), summing to 3.8 min.", "PBEsol+U search for the lowest filling of the orbitals (74 atoms, 4 k-points, spin-polarised, light settings): 7.8 min on 16 vCPUs (AMD EPYC).", "PBEsol+U relaxation, 2 runs (74 atoms, spin-polarised): 1.9 min (42 k-points, 2 steps) and 3.7 min (20 k-points, 10 steps) on 16 vCPUs (AMD EPYC).", "PBEsol+U single point with band energies, 3 runs (37 atoms, 84 k-points, spin-polarised): from 56 s (bands at 15 k-points) to 1.8 min (bands at 164 k-points) on 16 vCPUs (AMD EPYC), summing to 3.6 min.", "PBEsol+U DFPT permittivity and Born charges with their ground state (37 atoms, 84 k-points, spin-polarised): 71 min on 32 vCPUs (Intel Xeon).", "phonopy, phonon spectrum and thermal properties from given force constants (37 atoms): 19 s on 4 vCPUs (AMD EPYC).", "phonopy, phonon density of states from given force constants (37 atoms): 7 s on 4 vCPUs (AMD EPYC).", "phonopy, phonon dispersion from given force constants (37 atoms): 2 s on 4 vCPUs (AMD EPYC).", "Together these used 2957 vCPU-hours."]}}